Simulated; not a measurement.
{"formula": "FeNi2", "space_group": "C2/m", "property": "orbital make-up of the electronic states", "method": {"name": "r²SCAN, with Löwdin's projections of the states", "program": "our DFT code", "known_error": "In our tests on 61 crystals, our DFT code and VASP agreed within 0.05 eV on a centre and 1 point on a share nine times in ten, but another choice of orbitals often changes a share by 10 to 60% of itself, and typically moves a centre by 0.1 eV, or by 0.3 for an early metal's d and 0.7 for a metal's p."}, "notes": ["Our DFT code projects the states on free atoms' orbitals, made orthogonal by Löwdin's method, and our own script averages over energy, so counts and shares are approximate.", "A shell's centre is the mean energy of the middle 80% of its filled states, over all its element's atoms, and its marks are the means around their 10% and 90% points. Its count includes its share of the bonds, so a formally empty shell has one too.", "Energies are from the Fermi level, and states are counted down to −12 eV. A shell may have gaps between its marks, so its centre is a mean and needn't be a level. Weight in a distant band can pull a mark far out, and the centre too.", "Densities of states are of both spins, and are converged to about 5%, except beside narrow peaks and in dips. Those at the Fermi level are averaged over about 0.1 eV, so beside a steep edge they take in its tail.", "The rest of the states lies in shells that aren't named, such as most elements' outer s, or in no orbital, as between the atoms. Most metals' empty p shells aren't projected on, so their neighbours' counts and shares take in part of that weight.", "The remaining notes are on the crystal's structure and ground state.", "r²SCAN puts the magnetic metals Cr, Fe and Co too low in energy beside many of their compounds, so one that has been made can seem unstable, most of all where that element is among its competing phases.", "r²SCAN can give a metal moments that are too large, or that the real one lacks, and can choose the wrong order."], "structure": {"cell": {"a": 10.856, "b": 2.502, "c": 5.003, "beta": 103.78}, "sites": [["Fe", "4i", 0.1595, 0, 0.0845], ["Ni", "4i", 0.1698, 0, 0.5911], ["Ni", "4i", 0.4989, 0, 0.2581]], "relaxed_in": "r²SCAN", "starting_structure": "a calculated one from the Alexandria database"}, "values": {"filled_shells": {"Fe 3d": {"electrons_per_atom": 6.7, "centre_eV": -3.28, "lower_mark_eV": -5.3, "upper_mark_eV": -1.1}, "Ni 3d": {"electrons_per_atom": 8.8, "centre_eV": -2.38, "lower_mark_eV": -4.3, "upper_mark_eV": -0.9}}, "states_at_the_fermi_level_per_eV_per_atom": 0.82, "mean_states_per_eV_per_atom_in_ranges_from_the_fermi_level": {"−1.5 to 0 eV": 1.37, "−0.3 to 0 eV": 0.72, "0 to 0.3 eV": 0.9, "0 to 1.5 eV": 0.84}, "shares_at_the_fermi_level_percent": {"Ni 3d": 62, "Fe 3d": 25, "the rest": 12}, "states_at_the_fermi_level_per_eV_per_atom_of_its_element": {"Fe 3d": 0.62, "Ni 3d": 0.76}}, "ground_state": {"method": "r²SCAN", "program": "our DFT code", "energy_above_hull_meV_per_atom": 62, "magnetic_order": "ferromagnetic"}, "notes_on_the_results": {"notes": ["Within 1.5 eV of the Fermi level the density of states, per eV and atom and averaged over about 0.1 eV, is highest (2.91) at −1.35 eV. Within 1.5 eV of the Fermi level it is lowest (0.68) at −0.25 eV.", "The remaining notes are on the crystal's structure and ground state.", "Another structure of this formula, one from Alexandria in space group I4_1/amd, lies 47 meV per atom below the crystal."]}, "run_times": {"this_property": ["Our DFT code, r²SCAN single point with density of states (6 atoms, 1,372 k-points, 10,206-point k-mesh for the density of states, spin-polarised): 1.8 min on 16 vCPUs (AMD EPYC)."]}}